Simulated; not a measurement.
{"formula": "Th3Au2Si4", "space_group": "C2/m", "property": "plasma frequency and Fermi velocity", "method": {"name": "r²SCAN", "program": "The DFT code and BoltzTraP2 26.3.1", "known_error": "In our tests on 28 metals, its plasma frequencies missed the measured ones by 13% in the median and were mostly too high, most of all in the magnets Fe and FeSn, at 1.7 and 2.6 times the measured."}, "notes": ["BoltzTraP2 interpolated the bands from 7050 irreducible k-points. The sums over the Fermi surface are at 300 K, without spin–orbit coupling. The plasma frequency is Drude's, unscreened. All electrons are taken to have one mean free path λ, which isn't calculated. Correlations that make electrons heavier are left out."], "structure": {"cell": {"a": 11.147, "b": 4.235, "c": 8.363, "beta": 99.73}, "sites": [["Th", "2a", 0, 0, 0], ["Th", "4i", 0.3347, 0, 0.3253], ["Au", "4i", 0.3873, 0, 0.7197], ["Si", "4i", 0.0605, 0, 0.398], ["Si", "4i", 0.2768, 0, 0.949]], "relaxed_in": "r²SCAN", "starting_structure": "a calculated one from the Alexandria database"}, "values": {"plasma_frequency_eV": 2.39, "rms_fermi_velocity_1e5_m_per_s": 4.24, "resistivity_times_mean_free_path_1e-16_ohm_m2": 39.5, "lowest_plasma_frequency_eV": 2.05, "highest_plasma_frequency_eV": 2.89, "resistivity_times_mean_free_path_along_best_axis_1e-16_ohm_m2": 29.1, "resistivity_times_mean_free_path_along_worst_axis_1e-16_ohm_m2": 51.5}, "ground_state": {"method": "r²SCAN", "program": "dft", "energy_above_hull_meV_per_atom": 0, "magnetic_order": "none"}, "notes_on_the_results": {"notes": ["The plasma frequency is 2.89 eV along b, 2.13 at 21° from [10−1] and 2.05 at 4° from [101], with a root mean square of 2.39. On their own k-mesh, these sums have 0.26 states per eV and atom at the Fermi level.", "The resistivity times λ is 29.1 × 10⁻¹⁶ Ω m² along b, 44.9 at 13° from [10−1] and 51.5 at 4° from [101], with a harmonic mean of 39.5."]}, "run_times": {"this_property": ["r²SCAN single point with band energies, 11 runs (9 atoms, 240 k-points): from 16 s (bands at 121 k-points) to 61 s (bands at 2,350 k-points) on 16 vCPUs (Intel Xeon), summing to 7.2 min.", "BoltzTraP2, band interpolation and Boltzmann transport, 4 runs (9 atoms, 4 bands): from 2 s (121 irreducible k-points) to 25 s (2,393 irreducible k-points) on 4 vCPUs (AMD EPYC), summing to 33 s.", "BoltzTraP2, band interpolation and Boltzmann transport (9 atoms, 4 bands, 7,050 irreducible k-points): 2.2 min on 32 vCPUs (AMD EPYC).", "Together these used 3.1 vCPU-hours."]}}